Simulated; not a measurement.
{"series": "Ions by the loss of CH3 from aldehydes and ketones, in the gas", "what_changes": "the groups on the carbonyl", "about": "These values are gathered from the members' own records, and the series may have further members that aren't given here. A pair of members is compared in the methods that have both. The methods disagree on it if two put it in opposite orders, each by more than any stated margin, and it's otherwise too close to tell if one is within that margin. Signs are counted likewise. A percentage is null where the mean size is within the margin. Agreement between methods doesn't show that they're right.", "quantities": [{"quantity": "the threshold at 0 K of dissociative attachment, with the electron on what is lost, in eV", "methods_and_checks": ["A threshold is the least energy that an electron has to bring for the parts at rest, with no barrier or resonance calculated, and a negative one means that the step gives out energy. Single points in PySCF, in a triple-zeta basis with diffuse functions (quadruple zeta for CCSD(T)), on ωB97X-D3(BJ) structures, with a shared spin–orbit shift and, unless the value is vertical, zero-point energy. A member may never have been made. Each ion has the lowest form that any start reached. Other isomers weren't searched for, and may lie lower. Thresholds of attachment aren't checked against measurements."], "members": [{"member": "e⁻ + MeCHO → HCO + CH3⁻", "ωB97M-V": 3.54, "PBE0-D3(BJ)": 3.63, "r²SCAN-D4": 3.46, "B2GP-PLYP-D3(BJ)": 3.52, "CCSD(T)": 3.49}, {"member": "e⁻ + EtCHO → CH2CHO + CH3⁻", "ωB97M-V": 3.49, "PBE0-D3(BJ)": 3.51, "r²SCAN-D4": 3.29, "B2GP-PLYP-D3(BJ)": 3.54, "CCSD(T)": 3.48}, {"member": "e⁻ + nPrCHO → CH2CH2CHO + CH3⁻", "ωB97M-V": 3.73, "PBE0-D3(BJ)": 3.75, "r²SCAN-D4": 3.52, "B2GP-PLYP-D3(BJ)": 3.72, "CCSD(T)": 3.71}, {"member": "e⁻ + tBuCHO → (CH3)2CCHO + CH3⁻", "ωB97M-V": 3.08, "PBE0-D3(BJ)": 3.03, "r²SCAN-D4": 2.83, "B2GP-PLYP-D3(BJ)": 3.15, "CCSD(T)": 3.19}, {"member": "e⁻ + Me2CO → CH3CO + CH3⁻", "ωB97M-V": 3.54, "PBE0-D3(BJ)": 3.6, "r²SCAN-D4": 3.43, "B2GP-PLYP-D3(BJ)": 3.52, "CCSD(T)": 3.51}, {"member": "e⁻ + CF3COMe → CF3CO + CH3⁻", "ωB97M-V": 3.78, "PBE0-D3(BJ)": 3.83, "r²SCAN-D4": 3.67, "B2GP-PLYP-D3(BJ)": 3.75, "CCSD(T)": 3.74}, {"member": "e⁻ + EtCOMe → CH3C(O)CH2 + CH3⁻", "ωB97M-V": 3.53, "PBE0-D3(BJ)": 3.55, "r²SCAN-D4": 3.33, "B2GP-PLYP-D3(BJ)": 3.55, "CCSD(T)": 3.53}, {"member": "e⁻ + EtCOMe → CH3CH2CO + CH3⁻", "ωB97M-V": 3.54, "PBE0-D3(BJ)": 3.6, "r²SCAN-D4": 3.43, "B2GP-PLYP-D3(BJ)": 3.51, "CCSD(T)": 3.51}], "agreement": {"margin": 0.05, "all methods": {"on_each_member's_sign": {"agree": 8, "disagree": 0}, "on_each_pair's_order": {"agree": 17, "disagree": 0, "too_close_to_tell": 11}}, "PBE0-D3(BJ) against ωB97M-V": {"on_each_member's_sign": {"agree": 8, "disagree": 0}, "on_each_pair's_order": {"agree": 17, "disagree": 0, "too_close_to_tell": 11}, "mean_difference": 0.0337, "mean_absolute_difference_as_percent_of_the_mean_size": 1.3, "mean_absolute_difference_in_changes_between_members_as_percent_of_their_mean_size": 21.7}, "r²SCAN-D4 against ωB97M-V": {"on_each_member's_sign": {"agree": 8, "disagree": 0}, "on_each_pair's_order": {"agree": 17, "disagree": 0, "too_close_to_tell": 11}, "mean_difference": -0.159, "mean_absolute_difference_as_percent_of_the_mean_size": 4.5, "mean_absolute_difference_in_changes_between_members_as_percent_of_their_mean_size": 33.4}, "B2GP-PLYP-D3(BJ) against ωB97M-V": {"on_each_member's_sign": {"agree": 8, "disagree": 0}, "on_each_pair's_order": {"agree": 17, "disagree": 0, "too_close_to_tell": 11}, "mean_difference": 0.00375, "mean_absolute_difference_as_percent_of_the_mean_size": 0.9, "mean_absolute_difference_in_changes_between_members_as_percent_of_their_mean_size": 20.1}, "CCSD(T) against ωB97M-V": {"on_each_member's_sign": {"agree": 8, "disagree": 0}, "on_each_pair's_order": {"agree": 17, "disagree": 0, "too_close_to_tell": 11}, "mean_difference": -0.00875, "mean_absolute_difference_as_percent_of_the_mean_size": 1.0, "mean_absolute_difference_in_changes_between_members_as_percent_of_their_mean_size": 22.7}}}, {"quantity": "the threshold at 0 K of dissociative ionisation, in eV"}, {"quantity": "the threshold at 0 K of dissociative attachment, with the electron on what remains, in eV", "methods_and_checks": ["A threshold is the least energy that an electron has to bring for the parts at rest, with no barrier or resonance calculated, and a negative one means that the step gives out energy. Single points in PySCF, in a triple-zeta basis with diffuse functions (quadruple zeta for CCSD(T)), on ωB97X-D3(BJ) structures, with a shared spin–orbit shift and, unless the value is vertical, zero-point energy. A member may never have been made. Each ion has the lowest form that any start reached. Other isomers weren't searched for, and may lie lower. Thresholds of attachment aren't checked against measurements."], "members": [{"member": "e⁻ + MeCHO → HCO⁻ + CH3", "ωB97M-V": 3.25, "PBE0-D3(BJ)": 3.33, "r²SCAN-D4": 3.11, "B2GP-PLYP-D3(BJ)": 3.27, "CCSD(T)": 3.24}, {"member": "e⁻ + EtCHO → CH2CHO⁻ + CH3", "ωB97M-V": 1.77, "PBE0-D3(BJ)": 1.72, "r²SCAN-D4": 1.46, "B2GP-PLYP-D3(BJ)": 1.67, "CCSD(T)": 1.73}, {"member": "e⁻ + nPrCHO → CH2CH2CHO⁻ + CH3", "ωB97M-V": 3.17, "PBE0-D3(BJ)": 3.06, "r²SCAN-D4": 2.74, "B2GP-PLYP-D3(BJ)": 3.05, "CCSD(T)": 3.1}, {"member": "e⁻ + tBuCHO → (CH3)2CCHO⁻ + CH3", "ωB97M-V": 1.78, "PBE0-D3(BJ)": 1.66, "r²SCAN-D4": 1.43, "B2GP-PLYP-D3(BJ)": 1.69, "CCSD(T)": 1.79}, {"member": "e⁻ + Me2CO → CH3CO⁻ + CH3", "ωB97M-V": 3.2, "PBE0-D3(BJ)": 3.27, "r²SCAN-D4": 3.03, "B2GP-PLYP-D3(BJ)": 3.17, "CCSD(T)": 3.13}, {"member": "e⁻ + CF3COMe → CF3CO⁻ + CH3", "ωB97M-V": 2.23, "PBE0-D3(BJ)": 2.38, "r²SCAN-D4": 2.19, "B2GP-PLYP-D3(BJ)": 2.25, "CCSD(T)": 2.22}, {"member": "e⁻ + EtCOMe → CH3C(O)CH2⁻ + CH3", "ωB97M-V": 1.9, "PBE0-D3(BJ)": 1.87, "r²SCAN-D4": 1.62, "B2GP-PLYP-D3(BJ)": 1.8, "CCSD(T)": 1.85}, {"member": "e⁻ + EtCOMe → CH3CH2CO⁻ + CH3", "ωB97M-V": 3.19, "PBE0-D3(BJ)": 3.27, "r²SCAN-D4": 3.05, "B2GP-PLYP-D3(BJ)": 3.18, "CCSD(T)": 3.14}], "agreement": {"margin": 0.05, "all methods": {"on_each_member's_sign": {"agree": 8, "disagree": 0}, "on_each_pair's_order": {"agree": 23, "disagree": 1, "too_close_to_tell": 4}}, "PBE0-D3(BJ) against ωB97M-V": {"on_each_member's_sign": {"agree": 8, "disagree": 0}, "on_each_pair's_order": {"agree": 23, "disagree": 0, "too_close_to_tell": 5}, "mean_difference": 0.00875, "mean_absolute_difference_as_percent_of_the_mean_size": 3.4, "mean_absolute_difference_in_changes_between_members_as_percent_of_their_mean_size": 15.0}, "r²SCAN-D4 against ωB97M-V": {"on_each_member's_sign": {"agree": 8, "disagree": 0}, "on_each_pair's_order": {"agree": 23, "disagree": 0, "too_close_to_tell": 5}, "mean_difference": -0.233, "mean_absolute_difference_as_percent_of_the_mean_size": 9.1, "mean_absolute_difference_in_changes_between_members_as_percent_of_their_mean_size": 19.8}, "B2GP-PLYP-D3(BJ) against ωB97M-V": {"on_each_member's_sign": {"agree": 8, "disagree": 0}, "on_each_pair's_order": {"agree": 23, "disagree": 0, "too_close_to_tell": 5}, "mean_difference": -0.0513, "mean_absolute_difference_as_percent_of_the_mean_size": 2.4, "mean_absolute_difference_in_changes_between_members_as_percent_of_their_mean_size": 8.6}, "CCSD(T) against ωB97M-V": {"on_each_member's_sign": {"agree": 8, "disagree": 0}, "on_each_pair's_order": {"agree": 23, "disagree": 0, "too_close_to_tell": 5}, "mean_difference": -0.0362, "mean_absolute_difference_as_percent_of_the_mean_size": 1.5, "mean_absolute_difference_in_changes_between_members_as_percent_of_their_mean_size": 4.4}}}]}